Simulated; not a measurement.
{"formula": "CuTiF6", "space_group": "C2/c", "property": "orbital make-up of the electronic states", "method": {"name": "r²SCAN+U (U = 3 eV on Cu and 1.4 eV on Ti), with Löwdin's projections of the states", "program": "our DFT code", "known_error": "In our tests on eleven compounds of Cr to Ni, VASP's U, which acts on other orbitals than our DFT code's, gave the d states 1 to 9 points more of the valence edge, in one made the lowest empty state another band's, and moved the d states' centre up by up to 0.4 eV and the anion's p down by up to 0.6 in the five where those were compared, while another choice of orbitals often changes a share by 10 to 60% of itself."}, "notes": ["Our DFT code projects the states on free atoms' orbitals, made orthogonal by Löwdin's method, and our own script averages over energy, so counts and shares are approximate.", "A shell's centre is the mean energy of the middle 80% of its filled states, over all its element's atoms, and its marks are the means around their 10% and 90% points. Its count includes its share of the bonds, so a formally empty shell has one too.", "What a shell has below the lowest energy that is counted, as in the 2s bands of N, O and F, is left out, so its count can be short.", "Energies are from the valence-band top, and states are counted down to −12 eV. A shell may have gaps between its marks, so its centre is a mean and needn't be a level. Weight in a distant band can pull a mark far out, and the centre too.", "The U lowers the filled states of the shell that it acts on and raises the empty ones, so these figures depend on its size.", "The shares of the highest filled and the lowest empty state are means over any states that are degenerate with them. Those within 0.3 eV can differ, since a flatter band nearby can outweigh that state.", "The rest of the states lies in shells that aren't named, such as most elements' outer s, or in no orbital, as between the atoms. Most metals' empty p shells aren't projected on, so their neighbours' counts and shares take in part of that weight.", "The remaining notes are on the crystal's structure and ground state.", "In our tests on five chlorides and bromides, the gap in r²SCAN with a U was up to 1.5 eV too narrow. We have tested no fluoride, whose gap may be several eV too narrow.", "r²SCAN+U can choose the wrong magnetic order, or give one to a crystal that really has none.", "With a U, an order of the d orbitals can distort a crystal far more than it really does."], "caution": "The crystal's structure or ground state is in some doubt; see the notes after the results.", "structure": {"cell": {"a": 4.934, "b": 8.538, "c": 9.231, "beta": 93.14}, "sites": [["Cu", "4e", 0, 0.3416, 0.25], ["Ti", "4a", 0, 0, 0], ["F", "8f", 0.1392, 0.1594, 0.1193], ["F", "8f", 0.1858, 0.1507, 0.6223], ["F", "8f", 0.2006, 0.4864, 0.1141]], "relaxed_in": "r²SCAN+U (U = 3 eV on Cu and 1.4 eV on Ti)", "starting_structure": "a calculated one from the Alexandria database"}, "values": {"filled_shells": {"Cu 3d": {"electrons_per_atom": 9.0, "centre_eV": -2.74, "lower_mark_eV": -5.0, "upper_mark_eV": -0.6}, "Ti 3d": {"electrons_per_atom": 1.7, "centre_eV": -3.81, "lower_mark_eV": -5.1, "upper_mark_eV": -2.1}, "F 2p": {"electrons_per_atom": 5.6, "centre_eV": -2.78, "lower_mark_eV": -4.7, "upper_mark_eV": -1.3}}, "shares_within_0.3_eV_of_the_valence_band_top_percent": {"Cu 3d": 59, "F 2p": 36, "Ti 3d": 2, "the rest": 2}, "shares_within_0.3_eV_of_the_conduction_band_bottom_percent": {"Cu 3d": 77, "F 2p": 11, "Ti 3d": 8, "the rest": 4}, "shares_of_the_highest_filled_state_percent": {"Cu 3d": 57, "F 2p": 40, "Ti 3d": 1, "the rest": 2}, "shares_of_the_lowest_empty_state_percent": {"Cu 3d": 76, "Ti 3d": 11, "F 2p": 10, "the rest": 4}}, "ground_state": {"method": "r²SCAN+U", "program": "our DFT code", "energy_above_hull_meV_per_atom": 9, "magnetic_order": "antiferromagnetic"}, "notes_on_the_results": {"notes": ["The remaining notes are on the crystal's structure and ground state.", "The crystal's relaxation began in space group P-31c with 16 atoms in the primitive cell, and didn't keep that symmetry.", "The crystal lies 9 meV per atom above another structure of this formula, one built by analogy in space group P-1.", "The electrons with a U may settle in several states, and this is the lowest that a search found in this cell."]}, "run_times": {"this_property": ["Our DFT code, r²SCAN+U single point with density of states (16 atoms, 108 k-points, 1,014-point k-mesh for the density of states, spin-polarised): 83 s on 16 vCPUs (AMD EPYC)."]}}